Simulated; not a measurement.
{"material": "amorphous Ge₂₅Se₄₈Te₂₇", "nominal_atomic_percent": {"Ge": 25.0, "Se": 48.0, "Te": 27.0}, "how_its_cells_were_made": "A learned potential (a NEP) cooled 6 melts of about 100 atoms (starting temperature 1200 K) at 0.7 K/ps, under 0.3 GPa, and another, PET-MAD, annealed them. VASP, in r²SCAN+rVV10 without spin, then relaxed each glass's atoms and volume at 0 K. The melts were cooled under a load, which was chosen to bring six trial glasses near their measured densities. So fast a quench leaves more disorder than a real glass has, and the composition may really crystallise or unmix.", "cell": "Number 3 of 6. One cell's values scatter about the glass's.", "atoms_in_the_cell": {"Ge": 25, "Se": 48, "Te": 27}, "structure": {"method": "A learned potential's quench, last relaxed in r²SCAN+rVV10 by our DFT code.", "cubic_cell_side_angstrom": 14.904, "positions_angstrom": {"Ge": [[14.79, 9.32, 9.87], [10.21, 7.12, 8.82], [4.44, 4.24, 7.64], [4.17, 11.82, 4.23], [9.27, 8.31, 2.35], [3.57, 8.02, 13.38], [4.62, 5.58, 11.01], [5.63, 11.86, 7.76], [2.05, 10.72, 7.42], [6.16, 14.78, 5.17], [7.62, 4.66, 9.15], [7.58, 5.19, 1.37], [14.27, 13.03, 10.67], [12.57, 11.81, 3.43], [2.78, 14.25, 6.44], [8.64, 13.47, 7.62], [12.56, 0.43, 4.16], [0.43, 13.64, 13.52], [3.03, 4.89, 0.05], [10.67, 6.24, 14.62], [6.96, 12.51, 10.95], [6.33, 13.27, 14.65], [4.51, 11.02, 0.63], [13.8, 11.02, 0.7], [10.91, 7.26, 5.75]], "Se": [[10.67, 10.95, 4.61], [2.35, 13.32, 4.31], [13.2, 7.29, 5.05], [3.93, 6.25, 8.84], [6.35, 4.09, 14.51], [6.88, 4.46, 3.45], [6.14, 3.78, 10.83], [13.15, 13.05, 12.78], [10.6, 5.39, 7.21], [0.84, 4.31, 0.76], [12.77, 5.37, 13.85], [1.51, 7.32, 12.36], [1.62, 13.23, 11.46], [13.61, 13.31, 4.95], [11.42, 7.82, 1.37], [3.58, 10.38, 13.43], [1.53, 12.95, 7.97], [13.63, 0.13, 9.54], [6.86, 10.97, 0.24], [5.44, 7.55, 12.01], [13.54, 11.24, 9.23], [4.85, 1.51, 4.45], [4.28, 10.44, 6.37], [7.85, 7.04, 9.32], [10.67, 8.98, 7.4], [14.39, 1.61, 3.08], [9.78, 4.38, 0.9], [10.97, 13.2, 7.79], [8.1, 14.67, 0.4], [6.35, 12.64, 4.06], [12.11, 12.65, 1.24], [3.77, 7.07, 0.65], [14.1, 10.07, 2.84], [2.26, 9.44, 9.37], [7.42, 7.57, 1.06], [5.01, 11.44, 9.95], [7.83, 11.27, 7.27], [0.98, 12.18, 0.4], [9.01, 7.07, 4.35], [9.51, 3.26, 9.52], [8.39, 0.21, 5.93], [4.55, 3.26, 0.84], [4.19, 13.37, 0.83], [0.89, 9.78, 5.62], [6.73, 4.01, 7.04], [5.06, 14.21, 7.36], [5.55, 13.67, 12.47], [7.77, 14.39, 9.66]], "Te": [[3.5, 9.83, 2.69], [9.5, 3.02, 12.09], [13.16, 9.05, 13.97], [11.89, 2.12, 6.04], [14.04, 7.06, 9.06], [9.25, 7.1, 12.66], [10.02, 11.31, 13.43], [9.52, 14.01, 13.25], [2.99, 4.34, 5.46], [14.83, 6.25, 2.12], [1.67, 7.34, 5.95], [13.81, 4.86, 4.35], [0.44, 9.78, 12.43], [4.06, 6.71, 4.57], [13.32, 1.54, 0.74], [12.11, 3.1, 12.75], [1.67, 1.6, 7.17], [10.9, 3.62, 3.94], [10.51, 14.9, 2.68], [2.63, 4.53, 12.35], [11.14, 14.72, 9.87], [8.99, 10.87, 2.71], [8.48, 2.26, 3.29], [8.21, 10.32, 11.55], [3.52, 2.26, 9.08], [0.64, 1.27, 14.07], [11.71, 6.97, 10.92]]}}, "density": {"method": "The volume that VASP's r²SCAN+rVV10 gave after the learned potential's quench.", "known_error": "It was about 4% under the measured density in 32 chalcogenide glasses and films.", "g_per_cm3": 4.54}, "thermal_conductivity": {"method": "Calculated by the harmonic theory of Allen and Feldman, in r²SCAN+rVV10 without spin, by our plane-wave PAW DFT code. That relaxed the cell's atoms again at its volume, to 0.003 eV/Å, and found its force constants by perturbation theory, at 300 eV and Γ. They were interpolated to 4×4×4 wavevectors, with the long-ranged forces of the Born charges. A mode's diffusivity sums its couplings to the others by the heat flux, and we gave that sum's delta function a Gaussian's standard deviation of 0.34 meV, which is four spacings of the lower half of the modes. The modes have Bose–Einstein statistics, and the structure is frozen at every temperature. Anharmonicity, the long free paths of sound waves, any electrons' heat and a film's interfaces are left out.", "known_error": "It usually reads low, and it failed its check on changes. For about 35 chalcogenide glasses and films at room temperature, it gave a median of about 0.75 of the measured value, and 0.6 to 1.15 for eight in ten. Most bulk selenides read about 0.7, as did Ge₂Sb₂Te₅, the best-measured film, while one laboratory's films and two Te-rich glasses mostly read high. It followed the changes among bulk Ge–Ga–Se glasses, but among like tellurides it did worse than assuming none. Other temperatures are unchecked, and many such glasses soften or crystallise below 600 K.", "at_300_k_w_per_m_k": 0.126, "along_x_y_and_z_at_300_k_w_per_m_k": [0.12, 0.107, 0.152], "by_temperature_w_per_m_k": {"100 K": 0.115, "150 K": 0.121, "200 K": 0.124, "250 K": 0.125, "300 K": 0.126, "400 K": 0.127, "500 K": 0.127, "600 K": 0.128}}, "dielectric_response": {"method": "Perturbation theory in r²SCAN+rVV10 by our DFT code, on one shifted k-point, with the ions' part from the harmonic modes at Γ. One soft mode can dominate that part in a cell.", "known_error": "These weren't checked against measurements, and defect levels in a quenched cell's gap can inflate them. In 99 chalcogenide cells the electronic constant was a median 6% above that of a method in VASP, and the static one 9%. In this cell, the program warned that the k-points may be too few for this response.", "electronic_dielectric_constant": 8.79, "static_dielectric_constant": 15.7, "mean_born_charges_e": {"Ge": 2.46, "Se": -1.26, "Te": -0.03}}, "run_times": ["r²SCAN+rVV10 relaxation, perturbation theory with a field and Allen–Feldman sums in our DFT code (100 atoms): 2,691 s on 16 vCPUs (AMD EPYC)."]}